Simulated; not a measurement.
{"formula": "Ba3V4O13", "space_group": "C2/c", "property": "relaxed structure and ground state", "method": {"name": "PBE0", "program": "dft", "in_general": "The crystal is relaxed with density functional theory in a plane-wave PAW code, using PBE0, a hybrid functional with a quarter of exact exchange, with spin. DFT starts from a learned potential's guess (PET-MAD or PET-OMat) where that lies near the starting structure, and from the starting structure too where the guess goes far. A few collinear magnetic orders are tried wherever a moment survives, and the relaxation keeps the starting symmetry unless such an order lowers it. All this is at 0 K, for perfectly ordered crystals, without zero-point energy, spin–orbit coupling, a Hubbard U or long-range dispersion forces. Here r²SCAN relaxes each crystal first and searches its magnetic orders. PBE0 then relaxes it again on a coarser k-mesh, and its energy is corrected to the usual mesh by the change that r²SCAN shows between the two. In HSE06, where we tested it, that leaves an error of about 2 meV per atom in an insulator, and up to 20 in a metal. Where both functionals give a crystal no moments and a gap of over 0.15 eV, and r²SCAN shows that the coarser mesh displaces its structure, that is corrected in the same way."}, "values": {"volume_Å3_per_atom": 17.12, "density_g_per_cm3": 4.0, "band_gap_eV": 5.46, "least_direct_gap_eV": 5.52, "magnetic_order": "none"}, "structure": {"cell": {"a": 15.834, "b": 8.948, "c": 10.296, "beta": 110.18}, "sites": [["Ba", "4e", 0, 0.0981, 0.25], ["Ba", "8f", 0.2013, 0.1776, 0.6869], ["V", "8f", 0.0885, 0.194, -0.0068], ["V", "8f", 0.1094, 0.4741, 0.3593], ["O", "4e", 0, 0.4153, 0.25], ["O", "8f", 0.0202, 0.1577, 0.5438], ["O", "8f", 0.1045, 0.3922, -0.0209], ["O", "8f", 0.1268, 0.0988, 0.8851], ["O", "8f", 0.1428, 0.1433, 0.1574], ["O", "8f", 0.1623, 0.3229, 0.4351], ["O", "8f", 0.1658, 0.4592, 0.7662]], "relaxed_in": "PBE0", "starting_structure": "a measured one from the Crystallography Open Database", "before_relaxation": {"space_group": "C2/c", "cell": {"a": 16.1, "b": 8.947, "c": 10.173, "beta": 114.39}, "sites": [["Ba", "4e", 0, 0.1186, 0.25], ["Ba", "8f", 0.2056, 0.1639, 0.6982], ["V", "8f", 0.092, 0.1864, 0.0027], ["V", "8f", 0.1147, 0.4885, 0.3688], ["O", "4e", 0, 0.437, 0.25], ["O", "8f", 0.0202, 0.1669, 0.5463], ["O", "8f", 0.1273, 0.3801, 0.0062], ["O", "8f", 0.1277, 0.0811, 0.9004], ["O", "8f", 0.1455, 0.1336, 0.1771], ["O", "8f", 0.1645, 0.3283, 0.4408], ["O", "8f", 0.1674, 0.4442, 0.7731]]}}, "measured": ["Measured at an unlisted temperature: a = 16.100 Å, b = 8.947 Å, c = 10.173 Å and β = 114.39° (Gatehouse et al., Journal of Solid State Chemistry 71, 390, 1987; COD 1529972). The relaxed volume is 2.6% larger. In the measured cell, the relaxed fractional coordinates put the farthest atom 0.37 Å from its measured place."], "notes_on_the_results": {"notes": ["Relaxed Ba₃V₄O₁₃: space group C2/c, 40 atoms in the primitive cell, 17.12 Å³ per atom, 4.00 g/cm³", "Neighbours: Ba1 has 11 O at 2.67 to 3.30 Å. Ba2 has 8 O at 2.74 to 3.00 Å. V1 and V2 have 4 O at 1.63 to 1.81 Å [VO₄ tetrahedron]. O1 has 2 V at 1.79 Å (146° apart) and 1 Ba at 2.84 Å. O2 and O5 have 1 V at 1.66 to 1.67 Å and 3 Ba at 2.74 to 3.21 Å. O3 has 2 V at 1.74 and 1.81 Å (141° apart). O4 and O7 have 1 V at 1.63 to 1.67 Å and 2 Ba at 2.67 to 2.79 Å. O6 has 1 V at 1.64 Å and 3 Ba (1 at 2.77, 1 at 2.85 and 1 at 3.30 Å). The shortest V–V distance is 3.34 Å and Ba–V 3.47 Å.", "DFT ends in this structure both from the starting structure and from a learned potential's guess. Those two relaxations were in r²SCAN, from whose result PBE0 went on.", "Formation energy: −2.854 eV per atom, from bcc Ba (space group Im-3m), bcc V (space group Im-3m) and O₂ molecules.", "Magnetism: no moments.", "r²SCAN had relaxed the crystal to 16.88 Å³ per atom.", "Band gap (PBE0): 5.46 eV, indirect, from the zone-boundary point k = (0, 0, 0.5) to the zone-boundary point k = (1, 0, 0). The least direct gap is 5.52 eV, at the zone-boundary point k = (0.5, 0.5, −0.5). On this structure r²SCAN's gap is 3.49 eV, and its least direct gap is 3.54 eV. Here k is in the reciprocal axes of the conventional cell."]}, "run_times": {"this_calculation": ["The learned potential PET-OMat, first guess at the structure, which DFT may not use (40 atoms): 14 s on 4 vCPUs (AMD EPYC).", "r²SCAN single point, 4 runs (40 atoms): from 13 s (6 k-points) to 38 s (60 k-points) on 4 vCPUs, summing to 2.0 min.", "r²SCAN single point (40 atoms, 60 k-points): 13 s on 16 vCPUs (AMD EPYC).", "r²SCAN relaxation (40 atoms, 18 k-points, 9 steps): 4 s on one H100 GPU.", "r²SCAN relaxation (40 atoms, 12 k-points, 7 steps): 30 s on 4 vCPUs (AMD EPYC 9R45).", "PBE0 relaxation (40 atoms, 6 k-points, 9 steps): 3.3 min on 16 vCPUs (AMD EPYC).", "r²SCAN single point with band energies, 3 runs (40 atoms, 18 k-points): from 15 s (bands at 36 k-points) to 21 s (bands at 46 k-points) on 16 vCPUs (AMD EPYC), summing to 51 s.", "PBE0 single point with band energies (40 atoms, 12 k-points, bands at 4 k-points): 40 s on 32 vCPUs (AMD EPYC).", "Together these used 1.7 vCPU-hours and 4 s of an H100."]}}